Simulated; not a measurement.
{"formula": "Sr2BiGaS5", "space_group": "Cmc2_1", "property": "relaxed structure and formation energy", "method": {"name": "r²SCAN+rVV10", "program": "dft", "known_error": "On compounds with a large volume per atom in our tests, it missed measured formation enthalpies by 0.06 eV per atom and volumes by 1.7% on average. Its competing phases and elements may have used any of our builds. Put on one zero, their energies agreed within 0.13 meV per atom in nine of ten, but about one magnetic run in fifty ended in another state."}, "notes": ["A learned potential took the relaxation's first steps, and DFT finished it. No distortion of lower symmetry was looked for, except any that an order of spins or orbitals brings, so the crystal may be unstable against one.", "The values with spin–orbit coupling rest on a further run, with no atom moved. All the others leave it out. In our tests on four compounds of Pb, formation energies lay 0.12 eV per atom below measured enthalpies on average without the coupling, and 0.03 below with it.", "The hull is built from a list of measured and predicted phases of these elements, in the same method. Most of those were relaxed by a learned potential and then loosely by DFT, which in a few left the potential's cell as it was.", "Without spin–orbit coupling, which lowers free atoms of Tl, Pb, Bi and Po, the cohesive energy is too high.", "A label such as Sr1 counts that element's sites, in the structure's order.", "Our list of phases has no other structure of this formula, so none was compared."], "caution": "Some of these results are doubtful; see the notes after them.", "values": {"formation_energy_eV_per_atom": -1.498, "energy_above_hull_meV_per_atom": 4, "cohesive_energy_eV_per_atom": 4.26, "band_gap_eV": 1.78, "gap_is_direct": false, "least_direct_gap_eV": 2.08, "density_g_per_cm3": 4.68, "volume_Å3_per_atom": 24.19, "magnetic_order": "none", "formation_energy_with_spin_orbit_eV_per_atom": -1.461, "band_gap_with_spin_orbit_eV": 1.69, "least_direct_gap_with_spin_orbit_eV": 2.0, "dimensions_of_bonding": 3, "is_polar": true, "nearest_neighbours_Å": {"Ga–S": 2.23, "Bi–S": 2.6, "Sr–S": 2.99}, "neighbours": {"Sr1": "8 S at 3.01 to 3.23 Å", "Sr2": "8 S (6 at 2.99 to 3.08 and 2 at 3.54 to 3.59 Å) [1 more S at 4.24 Å]", "Bi": "6 S at 2.60 to 3.13 Å [BiS₆ octahedron, uneven bonds, angles 78 to 95°]", "Ga": "4 S (1 at 2.23, 1 at 2.31 and 2 at 2.36 Å) [GaS₄ tetrahedron, angles 101 to 114°]", "S1": "2 Ga at 2.36 Å (114° apart), 1 Bi at 3.13 Å and 2 Sr at 3.21 and 3.59 Å", "S2": "2 Bi at 2.74 Å (92° apart) and 3 Sr (2 at 3.08 and 1 at 3.09 Å)", "S3": "1 Ga at 2.31 Å, 2 Bi at 2.90 Å and 3 Sr (2 at 3.23 and 1 at 3.54 Å)", "S4": "1 Bi at 2.60 Å and 4 Sr (2 at 3.00 and 2 at 3.01 Å)", "S5": "1 Ga at 2.23 Å and 4 Sr (2 at 2.99 and 2 at 3.07 Å)"}, "shortest_distances_of_other_pairs_Å": {"Bi–Ga": 3.64, "Sr–Ga": 3.73, "Sr–Bi": 3.95, "Sr–Sr": 3.96, "Bi–Bi": 3.96, "Ga–Ga": 3.96}, "lowest_mixture_of_other_formulas": [{"formula": "Sr4Bi6S13", "space_group": "P2_1/m", "share_of_atoms": 0.426, "formation_energy_eV_per_atom": -1.178, "structure_is_by_analogy": true}, {"formula": "SrGa2S4", "space_group": "Fddd", "share_of_atoms": 0.389, "formation_energy_eV_per_atom": -1.386, "structure_is_from": "the Materials Project"}, {"formula": "SrS", "space_group": "Fm-3m", "share_of_atoms": 0.185, "formation_energy_eV_per_atom": -2.489, "structure_is_from": "the Materials Project"}], "energy_above_that_mixture_meV_per_atom": 4}, "structure": {"cell": {"a": 3.958, "b": 17.678, "c": 12.447}, "sites": [["Sr", "4a", 0, 0.1125, 0], ["Sr", "4a", 0, 0.1258, 0.3531], ["Bi", "4a", 0, 0.2044, 0.6498], ["Ga", "4a", 0, 0.4492, 0.2617], ["S", "4a", 0, 0.0275, 0.6642], ["S", "4a", 0, 0.2875, 0.9975], ["S", "4a", 0, 0.3242, 0.3153], ["S", "4a", 0, 0.3506, 0.6747], ["S", "4a", 0, 0.4922, 0.9203]], "relaxed_in": "r²SCAN+rVV10", "before_relaxation": {"source": "a calculated one from the Alexandria database", "space_group": "Cmc2_1", "cell": {"a": 3.992, "b": 17.972, "c": 12.566}, "sites": [["Sr", "4a", 0, 0.1125, 0], ["Sr", "4a", 0, 0.1246, 0.3541], ["Bi", "4a", 0, 0.2061, 0.6498], ["Ga", "4a", 0, 0.4471, 0.2569], ["S", "4a", 0, 0.0325, 0.6571], ["S", "4a", 0, 0.2867, 0.9969], ["S", "4a", 0, 0.3235, 0.3131], ["S", "4a", 0, 0.3524, 0.6748], ["S", "4a", 0, 0.4938, 0.9147]]}}, "notes_on_the_results": {"notes": ["Through its 8 S, Sr1 shares faces with 3 Sr, edges with 3 Sr, 3 Bi and 2 Ga, and corners with 4 Sr, 3 Bi and 2 Ga. Through its 8 S, Sr2 shares faces with 3 Sr, edges with 3 Sr, 3 Bi and 2 Ga, and corners with 4 Sr, 3 Bi and 1 Ga. Through its 6 S, Bi shares edges with 6 Sr, 2 Bi and 2 Ga, and corners with 6 Sr. Through its 4 S, Ga shares edges with 4 Sr and 2 Bi, and corners with 3 Sr and 2 Ga (Ga–S–Ga 114°).", "The formation energy is relative to fcc Sr (ferromagnetic in r²SCAN+rVV10, unlike the real metal; the moments lower that metal by about 8 meV per Sr atom), rhombohedral Bi, α-Ga and orthorhombic S₈.", "No moments survive from a start with parallel spins.", "The band gap is indirect, from a point near k = (0.2, 1, 0) to Γ. The least direct gap lies at Γ. Here k is in the reciprocal axes of the conventional cell.", "Spin–orbit coupling narrows the gap in r²SCAN+rVV10 little, if at all. In our tests on such compounds of Pb, Bi or Po, that gap was typically 20 to 30% narrower than HSE06's, which may itself be too wide."]}, "run_times": {"relaxation_and_ground_state": ["The learned potential PET-MAD, first guess at the structure, which DFT may not use (18 atoms): 11 s on 4 vCPUs (AMD EPYC).", "r²SCAN+rVV10 single point, 2 runs (18 atoms): 16 s (20 k-points) and 37 s (24 k-points, spin-polarised) on 4 vCPUs (AMD EPYC).", "r²SCAN+rVV10 single point (18 atoms, 120 k-points): 15 s on 16 vCPUs (AMD EPYC).", "r²SCAN+rVV10 relaxation (18 atoms, 24 k-points, 7 steps): 18 s on 16 vCPUs (AMD EPYC).", "r²SCAN+rVV10 single point with band energies (18 atoms, 24 k-points, bands at 49 k-points): 20 s on 16 vCPUs (AMD EPYC).", "r²SCAN+rVV10 single point with band energies (18 atoms, 24 k-points, bands at 13 k-points): 26 s on 4 vCPUs (AMD EPYC).", "r²SCAN+rVV10+SOC single point with band energies (18 atoms, 20 k-points, bands at 11 k-points): 32 s on 16 vCPUs (AMD EPYC).", "Together these used 29 vCPU-minutes."]}}